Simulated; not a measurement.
{"formula": "MgTlBi", "space_group": "Pnma", "property": "electric field gradients and quadrupole couplings", "method": {"name": "r²SCAN+rVV10", "program": "dft", "known_error": "In our tests on 74 crystals, 83 quadrupole couplings of various elements lay typically 10% from the measured ones, and within 25% four times in five, though small ones can be far off."}, "notes": ["The gradients are for atoms at rest. Vzz is the tensor's principal value of largest size. A coupling is the size of eQVzz/h, for the isotope's tabulated quadrupole moment Q (Stone, IAEA, INDC(NDS)-0833, 2021, and for Bi arXiv:2503.19488). The gradients are calculated with harder PAW data than usual, which can change the gradients at elements other than Bi by about a tenth.", "Spin–orbit coupling is left out, which can move the gradients at and beside Tl and Bi. In our tests it moved some heavy elements' by next to nothing, and Bi's in Bi₂Se₃ by over half.", "The remaining notes are on the crystal's structure and ground state.", "Without spin–orbit coupling, the gap in r²SCAN+rVV10 of a compound of Pb, Bi or Po can be far wider than the real one, as it is in PbTe and Bi₂Te₃.", "With spin–orbit coupling a gap in r²SCAN+rVV10 is usually too narrow, so it needn't be nearer the real one than the gap without."], "caution": "Some of these results are doubtful; see the notes after them.", "values": {"sites": {"Mg": {"Vzz_1e21_V_per_m2": 0.22, "asymmetry": 0.56, "isotope": "25Mg", "quadrupole_coupling_size_MHz": 1.06, "highest_NQR_line_MHz": 0.3}, "Tl": {"Vzz_1e21_V_per_m2": -2.1, "asymmetry": 0.49}, "Bi": {"Vzz_1e21_V_per_m2": 16.2, "asymmetry": 0.91, "Vzz_axis": "at 84° to its shortest bond (to Mg)", "isotope": "209Bi", "quadrupole_coupling_size_MHz": 165, "highest_NQR_line_MHz": 25.6}}}, "structure": {"cell": {"a": 8.95, "b": 4.888, "c": 8.114}, "sites": [["Mg", "4c", 0.1339, 0.25, 0.071], ["Tl", "4c", 0.0144, 0.25, 0.6541], ["Bi", "4c", 0.3035, 0.25, 0.379]], "relaxed_in": "r²SCAN+rVV10", "starting_structure": "a calculated one from the Open Quantum Materials Database"}, "ground_state": {"method": "r²SCAN+rVV10", "program": "dft", "energy_above_hull_meV_per_atom": 0, "magnetic_order": "none"}, "notes_on_the_results": {"notes": ["By Löwdin's projections, Bi's p orbital along the axis of Vzz holds 1.27 electrons, and the two across it 1.46 each on average. These counts move charge from anions to cations, so they compare only between sites with like neighbours, and to about 0.03 electron. In our tests an imbalance of under 0.2 electron followed the gradient poorly.", "Where the asymmetry is near 1, Vzz's sign and axis say little.", "The remaining notes are on the crystal's structure and ground state.", "Spin–orbit coupling takes the ground state's density of states at the Fermi level from 0.00 to 0.04 per eV per atom."]}, "run_times": {"this_property": ["r²SCAN+rVV10 single point with electric field gradients (12 atoms, 108 k-points, 800 eV cutoff): 98 s on 4 vCPUs (Intel Xeon).", "r²SCAN+rVV10 single point (12 atoms, 108 k-points): 58 s on 4 vCPUs (Intel Xeon).", "Together these used 10 vCPU-minutes."]}}